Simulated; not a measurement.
{"material": "C2/m Ni₃Sn₄(100) on P6₃/mmc Ti₂AlN(0001)", "family": "joints between two conductors", "design": {"substrate": "Ti2AlN", "film": "Ni3Sn4", "fit": 1}, "method": "One abrupt interface between two stoichiometric slabs in vacuum, at 0 K, with the film strained to the substrate. Indices are on the axes of each space group's standard setting. Each crystal was relaxed beforehand in r²SCAN+rVV10 in VASP. The learned potential PET-MAD ranked its faces and endings, and with D3 chose the arrangement, and but for magnetic metals and some other magnets set the film's thinning and inner displacements and each slab's far face, which DFT holds as they are. r²SCAN+rVV10 in our DFT code (PAW, 480 eV, dipole correction) relaxed up to 6 Å on each side of the interface, and the same atoms of each slab alone, for up to three pairs of endings. The values are those of the pair with the highest work of separation less the cost of its two cuts, which is the potential's less what the bare slabs gain in DFT. That pair's bare film is then compared, by its shape, with a table, made once beforehand, of the substrates that this library's calculations relaxed for the same cut of its face. Here the most like of them lies clearly above the lowest in a cell that tiles this one, of those with no more paired anions. So the film is also started from that lowest slab, strained to fit, and relaxed and run in the same way as the search's. It ends 0.52 J/m² lower, so the work of separation, the film's bare levels and the contact potential are that film's.", "check_against_measurements": {"summary": "The works were compared with published values for 30 pairs. The 6 pairs of solid elements, whose values rest on estimated surface energies, were 0.27 J/m² off (root mean square), but the 24 of a metal on a carbide, nitride or boride, mostly measured as liquid drops and then raised by 28% (the median by which the solid metals' calculated surface energies exceed their liquids' measured surface tensions), were 1.3 J/m² too high on average, and their differences hardly beat predicting none (1.15 against 1.26 J/m²). The work functions of 41 faces, nearly all of elements, were 0.31 eV off, and 0.11 eV too low on average. Works between other compounds, and the distance, are unchecked. About a fifth of the library was added after this comparison: most of its magnets, ordered alloys and semimetals, every crystal of over 24 atoms, and those with Pr, Nd or a noble gas.", "properties": {"work of separation": {"bar": "missed, with an error in a change of 1.18 J/m², against a bar of 0.45 and 1.44 for predicting no change", "least_change_taken_as_resolved": "1.45 J/m²"}, "contact potential": {"bar": "missed, with an error in a change of 0.41 eV, against a bar of 0.30 and 0.82 for predicting no change", "least_change_taken_as_resolved": "0.45 eV"}}}, "warnings": ["Nothing tests how far the two crystals would react in time, or whether this interface could be grown. Other faces, endings or oxygen contents can give very different values."], "caution": "Some of these results are doubtful; see the notes after them.", "substrate": {"formula": "Ti2AlN", "space_group": "P6_3/mmc", "lattice_lengths_A": [2.975, 2.975, 13.605], "face": "(0001)", "cells_in_the_ending": 1, "outer_planes_before_relaxing": "Ti, N at 1.2 Å, Ti at 2.3 Å", "on_the_relaxed_bare_face": "each element's outermost atom lies at a depth of 0.0 Å for Ti, 1.1 Å for N and 4.5 Å for Al", "bare_work_function_eV": 4.88}, "film": {"formula": "Ni3Sn4", "space_group": "C2/m", "lattice_lengths_A": [12.135, 4.041, 5.201], "face": "(100)", "cells_in_the_ending": 1, "outer_planes_before_relaxing": "Ni, Sn at 0.8 Å, Sn at 2.0 Å, Ni at 2.5 Å", "on_the_relaxed_bare_face": "each element's outermost atom lies at a depth of 0.0 Å for Sn and 0.1 Å for Ni", "note": "The lattice lengths are the unstrained crystal's, and the bare levels the strained film's.", "bare_work_function_eV": 4.5}, "fit": "3 cells of Ni₃Sn₄(100) on 8 of Ti₂AlN(0001), with [001] along [1-100], in 61.3 Å² and 106 atoms; the film is strained by −0.9% and −1.8% in the plane and +1.3% along its normal", "values": {"work_of_separation_J_per_m2": 3.48, "shortest_distance_across_A": 2.32, "contact_potential_eV": -0.38}, "standard_errors": {}, "definitions": {"work_of_separation_J_per_m2": "The energy to part the interface into two relaxed slabs, with the film still strained.", "shortest_distance_across_A": "The shortest distance between an atom of the substrate and one of the film.", "contact_potential_eV": "The film's work function less the substrate's, on the bare faces that join."}, "search": ["the learned potential PET-MAD, with D3's dispersion, relaxed 96 placings of 6 pairs of endings, and has a work of separation of 4.47 J/m² for this one, against its own bare slabs", "Ti₂AlN ends, before relaxing and in one cell of its face, in Ti, N at 1.2 Å, Ti at 2.3 Å", "Ni₃Sn₄ ends, before relaxing and in one cell of its face, in Ni, Sn at 0.8 Å, Sn at 2.0 Å, Ni at 2.5 Å"], "other_endings": ["with Ni₃Sn₄ ending in Sn, Ni at 0.5 Å, Ni at 1.3 Å, Sn at 1.8 Å, the search's own cells rank 0.41 J/m² behind in the same DFT, and that pair was taken no further", "with Ni₃Sn₄ ending in Sn, Ni at 0.8 Å, Sn at 1.7 Å, Sn at 2.9 Å, the search's own cells rank 0.47 J/m² behind in the same DFT, and that pair was taken no further"], "bonding": "shortest distance across 2.32 Å (Ni–Ti, the film's atom first); contacts within 1.17 times their covalent radii and 0.7 Å of both atoms' shortest: Ni–Ti 14.7 per nm² at 2.32–2.77 Å, Sn–Ti 14.7 per nm² at 2.76–3.33 Å", "structure": {"cell_A": [[0.0, 5.153, 0.0], [-11.901, 0.0, 0.0], [0.0, 0.0, 38.4]], "symbols": "Al Ti N Ti Al Ti N Ti Al Ti N Ti Al Ti N Ti Al Ti N Ti Al Ti N Ti Al Ti N Ti Al Ti N Ti Al Ti N Ti Al Ti N Ti Al Ti N Ti Al Ti N Ti Al Ti N Ti Al Ti N Ti Al Ti N Ti Al Ti N Ti Sn Sn Ni Ni Sn Sn Ni Sn Sn Ni Ni Sn Sn Ni Sn Sn Ni Ni Sn Sn Ni Sn Sn Ni Ni Sn Sn Ni Sn Sn Ni Ni Sn Sn Ni Sn Sn Ni Ni Sn Sn Ni", "substrate_atoms": 64, "positions_from_the_learned_potential_A": [[-8.92, 1.71, 7.31], [-7.44, 0.86, 9.53], [-8.93, 0.0, 10.71], [-8.93, 1.72, 11.87], [-7.44, 0.86, 14.07], [-8.93, 1.72, 16.28], [-8.93, 5.14, 17.41], [-7.46, 0.9, 18.55], [-10.41, 4.29, 7.31], [-8.93, 3.43, 9.53], [-10.41, 2.58, 10.71], [-10.41, 4.29, 11.87], [-8.93, 3.44, 14.07], [-10.41, 4.26, 16.28], [-10.43, 2.56, 17.44], [-8.93, 3.42, 18.62], [-5.95, 1.71, 7.31], [-4.46, 0.86, 9.53], [-5.95, 0.0, 10.71], [-5.95, 1.72, 11.87], [-4.46, 0.86, 14.07], [-5.95, 1.75, 16.31], [-5.95, 0.01, 17.44], [-4.44, 0.9, 18.54], [-7.44, 4.29, 7.31], [-5.95, 3.43, 9.53], [-7.44, 2.58, 10.71], [-7.44, 4.29, 11.87], [-5.95, 3.44, 14.07], [-7.43, 4.3, 16.31], [-7.43, 2.61, 17.47], [-5.95, 3.49, 18.75], [-2.97, 1.71, 7.31], [-1.49, 0.86, 9.53], [-2.98, 0.0, 10.71], [-2.98, 1.72, 11.87], [-1.49, 0.86, 14.07], [-2.97, 1.72, 16.27], [-2.97, 5.14, 17.41], [-1.48, 0.82, 18.54], [-4.46, 4.29, 7.31], [-2.98, 3.43, 9.53], [-4.46, 2.58, 10.71], [-4.46, 4.29, 11.87], [-2.98, 3.44, 14.07], [-4.47, 4.3, 16.3], [-4.47, 2.61, 17.46], [-2.98, 3.42, 18.6], [-11.9, 1.71, 7.31], [-10.41, 0.86, 9.53], [-0.0, 0.0, 10.71], [-0.0, 1.72, 11.87], [-10.41, 0.86, 14.07], [-11.9, 1.71, 16.28], [-0.0, 5.1, 17.39], [-10.43, 0.82, 18.52], [-1.49, 4.29, 7.31], [-0.0, 3.43, 9.53], [-1.49, 2.58, 10.71], [-1.49, 4.29, 11.87], [-0.0, 3.44, 14.07], [-1.48, 4.26, 16.28], [-1.48, 2.56, 17.44], [-0.0, 3.4, 18.68], [-7.89, 0.97, 31.09], [-5.91, 3.19, 30.15], [-5.91, 0.55, 29.34], [-7.89, 2.06, 28.61], [-7.89, 4.59, 28.13], [-5.91, 1.78, 26.97], [-7.89, 3.14, 26.08], [-9.87, 4.54, 25.24], [-7.96, 1.64, 24.05], [-7.93, 4.2, 23.53], [-9.91, 0.62, 22.72], [-5.91, 3.0, 22.3], [-7.84, 4.91, 21.01], [-5.92, 1.41, 20.4], [-11.86, 0.97, 31.09], [-9.88, 3.19, 30.15], [-9.88, 0.55, 29.34], [-11.86, 2.06, 28.61], [-11.86, 4.59, 28.13], [-9.87, 1.78, 26.97], [-11.86, 3.14, 26.08], [-1.94, 4.54, 25.24], [-11.86, 1.67, 24.11], [-11.86, 4.29, 23.55], [-1.91, 0.62, 22.71], [-10.02, 3.21, 22.18], [-11.87, 0.52, 20.94], [-9.36, 1.69, 20.39], [-3.92, 0.97, 31.09], [-1.94, 3.19, 30.15], [-1.94, 0.55, 29.34], [-3.92, 2.06, 28.61], [-3.92, 4.59, 28.13], [-1.94, 1.78, 26.97], [-3.92, 3.14, 26.08], [-5.91, 4.54, 25.24], [-3.87, 1.64, 24.05], [-3.88, 4.21, 23.52], [-5.91, 0.48, 22.83], [-1.79, 3.22, 22.18], [-3.98, 4.9, 20.99], [-2.55, 1.75, 20.39]], "relaxed_positions_A": [[-8.92, 1.71, 7.31], [-7.44, 0.86, 9.53], [-8.93, 0.0, 10.71], [-8.93, 1.72, 11.87], [-7.44, 0.86, 14.07], [-8.92, 1.72, 16.3], [-8.93, 5.14, 17.45], [-7.44, 0.9, 18.6], [-10.41, 4.29, 7.31], [-8.93, 3.43, 9.53], [-10.41, 2.58, 10.71], [-10.41, 4.29, 11.87], [-8.93, 3.44, 14.07], [-10.41, 4.27, 16.29], [-10.42, 2.56, 17.46], [-8.95, 3.42, 18.64], [-5.95, 1.71, 7.31], [-4.46, 0.86, 9.53], [-5.95, 0.0, 10.71], [-5.95, 1.72, 11.87], [-4.46, 0.86, 14.07], [-5.95, 1.74, 16.32], [-5.95, 0.01, 17.48], [-4.45, 0.9, 18.59], [-7.44, 4.29, 7.31], [-5.95, 3.43, 9.53], [-7.44, 2.58, 10.71], [-7.44, 4.29, 11.87], [-5.95, 3.44, 14.07], [-7.43, 4.3, 16.32], [-7.44, 2.61, 17.51], [-5.95, 3.47, 18.77], [-2.97, 1.71, 7.31], [-1.49, 0.86, 9.53], [-2.98, 0.0, 10.71], [-2.98, 1.72, 11.87], [-1.49, 0.86, 14.07], [-2.97, 1.72, 16.3], [-2.97, 5.15, 17.45], [-1.49, 0.83, 18.59], [-4.46, 4.29, 7.31], [-2.98, 3.43, 9.53], [-4.46, 2.58, 10.71], [-4.46, 4.29, 11.87], [-2.98, 3.44, 14.07], [-4.47, 4.3, 16.32], [-4.46, 2.61, 17.51], [-2.95, 3.42, 18.63], [-11.9, 1.71, 7.31], [-10.41, 0.86, 9.53], [-0.0, 0.0, 10.71], [-0.0, 1.72, 11.87], [-10.41, 0.86, 14.07], [-11.9, 1.71, 16.29], [-0.0, 5.1, 17.43], [-10.41, 0.84, 18.58], [-1.49, 4.29, 7.31], [-0.0, 3.43, 9.53], [-1.49, 2.58, 10.71], [-1.49, 4.29, 11.87], [0.0, 3.44, 14.07], [-1.48, 4.27, 16.29], [-1.47, 2.56, 17.46], [-0.0, 3.41, 18.67], [-7.9, 1.0, 31.15], [-5.92, 3.21, 30.2], [-5.92, 0.57, 29.4], [-7.9, 2.08, 28.67], [-7.9, 4.61, 28.19], [-5.92, 1.8, 27.03], [-7.9, 3.16, 26.14], [-9.88, 4.57, 25.28], [-7.96, 1.64, 24.09], [-7.93, 4.19, 23.6], [-9.93, 0.6, 22.77], [-5.92, 2.99, 22.33], [-7.86, 4.89, 21.06], [-5.93, 1.4, 20.44], [-11.87, 1.0, 31.15], [-9.89, 3.21, 30.2], [-9.89, 0.57, 29.4], [-11.87, 2.08, 28.67], [-11.87, 4.61, 28.19], [-9.88, 1.8, 27.03], [-11.87, 3.16, 26.14], [-1.95, 4.56, 25.28], [-11.87, 1.66, 24.16], [-11.87, 4.26, 23.61], [-1.91, 0.61, 22.76], [-10.02, 3.19, 22.22], [-11.87, 0.42, 20.98], [-9.33, 1.7, 20.44], [-3.93, 1.0, 31.15], [-1.95, 3.21, 30.2], [-1.95, 0.57, 29.4], [-3.93, 2.08, 28.67], [-3.93, 4.61, 28.19], [-1.95, 1.8, 27.03], [-3.93, 3.16, 26.14], [-5.92, 4.57, 25.29], [-3.87, 1.64, 24.09], [-3.91, 4.19, 23.59], [-5.92, 0.45, 22.85], [-1.81, 3.2, 22.22], [-3.98, 4.89, 21.05], [-2.56, 1.73, 20.44]], "largest_force_eV_per_A": 0.026}, "notes_on_the_results": {"warnings": ["Alone, the slab of Ni₃Sn₄ has rearranged, moving an atom of Ni by 2.5 Å. Its bare levels are that slab's, and the work is measured against it.", "The joined cell is the search's own, and wasn't started again from the lower bare film, so it may not be the lowest. A lower one would have a higher work, and could have another line-up and dipole.", "The comparison with measurements had each search's own bare slabs and joined cell, so it doesn't test a work that is found this way."]}, "run_times": ["structure search with the learned potential PET-MAD and D3 (106 atoms): 288 s on 16 vCPUs (AMD EPYC).", "r²SCAN+rVV10 relaxation of a slab in our DFT code, 7 runs (42 to 106 atoms): 42 to 250 s each on 16 vCPUs (AMD EPYC, Intel Xeon).", "r²SCAN+rVV10 single point of a slab in our DFT code, 7 runs (42 to 106 atoms): 49 to 380 s each on 16 vCPUs (AMD EPYC, Intel Xeon).", "r²SCAN+rVV10 relaxation of the film that starts from the table's slab in our DFT code (42 atoms): 258 s on 16 vCPUs (Intel Xeon).", "r²SCAN+rVV10 single point of the film that starts from the table's slab in our DFT code (42 atoms): 104 s on 16 vCPUs (Intel Xeon)."]}